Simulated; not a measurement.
{"material": "amorphous La₀.₈Be₀.₂O₁.₀₂N₀.₂₅ on monolayer WS₂", "family": "amorphous insulators on monolayer channels", "design": {"channel": "WS2", "host": "La", "guest": "Be", "share": 0.2, "nitrogen": 0.2}, "what": "one cell of amorphous La₀.₈Be₀.₂O₁.₀₂N₀.₂₅", "formula": "Be9La35N11O45", "method": "Quenched from the melt with the learned potential PET-MAD, which also gave the vibrations, and relaxed with its cell in r²SCAN (our DFT code). The gap with vibrations is from one snapshot, so its difference from the gap at rest is noisy. A gap is at Γ. It passes over one filled level for every 20 anions, and up to as many empty ones that are spread over fewer than ten atoms. The optical permittivity is from r²SCAN in VASP.", "check_against_measurements": {"summary": "This method failed its check, against 20 barriers for holes by photoemission on MoS₂ and WS₂ of one or more layers. A change of insulator was 1.31 eV off (root mean square), where 0.5 was allowed and predicting no change gives 1.28. The values were 1.0 eV off, and the worst, one each of TiO₂ and ZnO, 2.5 eV. Three changes of channel on silica were 0.95 eV off, against 0.57. Six conduction edges by internal photoemission were from 0.4 eV too low to 1.4 eV too high. These figures are from before hydrogen was tethered to the anions in the melt. The channel's gap, which the barrier for electrons subtracts, is unchecked, as are the density, the permittivity and the bonds.", "properties": {}}, "caveats": ["By our own rule, a cell is partly crystallised if its cations' strongest Bragg peak is over half a perfect crystal's. Glassy ones have 0.15 to 0.4 of it, and some lie between.", "The hybrid's gaps of these glasses can miss those of real films by about 2 eV either way. Silica's is 9.9 eV against a measured 8.9 (Afanas'ev and Stesmans, 2000)."], "quench_ps": 13.8, "partly_crystallised": false, "density_g_cm3": 5.803, "optical_permittivity_zz": 4.508, "gap_ev": {"r2scan": 2.637, "hse06": 3.419, "dielectric_dependent_pbe0": 3.937, "dielectric_dependent_pbe0_with_vibrations": 3.658}, "cations": {"Be": {"anions_around": 3.111, "median_bond_angstrom": 1.59}, "La": {"anions_around": 6.114, "median_bond_angstrom": 2.479}}, "largest_force_left_ev_angstrom": 0.041, "structure_from_learned_potential": {"lattice_angstrom": [[11.832, 0.0, 0.0], [0.0, 11.832, 0.0], [0.0, 0.0, 11.832]], "sites_fractional": [["O", 0.7312, 0.9235, 0.1696], ["La", 0.6989, 0.3774, 0.1266], ["N", 0.435, 0.8623, 0.5716], ["O", 0.1818, 0.9276, 0.9862], ["La", 0.4613, 0.9469, 0.7485], ["La", 0.8554, 0.9841, 0.7323], ["N", 0.9258, 0.3373, 0.4246], ["La", 0.5115, 0.2043, 0.8913], ["O", 0.4904, 0.1457, 0.4581], ["O", 0.335, 0.8062, 0.879], ["La", 0.3264, 0.2139, 0.1682], ["N", 0.0926, 0.6604, 0.5719], ["La", 0.6916, 0.5091, 0.4739], ["O", 0.1605, 0.8528, 0.4003], ["O", 0.8972, 0.4699, 0.1338], ["Be", 0.3406, 0.3802, 0.9305], ["La", 0.4435, 0.352, 0.417], ["La", 0.1018, 0.9725, 0.255], ["N", 0.5725, 0.8217, 0.3256], ["La", 0.6472, 0.8723, 0.5123], ["O", 0.2781, 0.2867, 0.3348], ["O", 0.4825, 0.0031, 0.9605], ["La", 0.6984, 0.7902, 0.9964], ["Be", 0.856, 0.9023, 0.2033], ["N", 0.6322, 0.6518, 0.6147], ["O", 0.2455, 0.9799, 0.7747], ["O", 0.1761, 0.349, 0.1255], ["O", 0.0691, 0.5587, 0.2843], ["O", 0.8387, 0.1687, 0.6446], ["La", 0.369, 0.8777, 0.075], ["La", 0.8173, 0.097, 0.0369], ["O", 0.4643, 0.4172, 0.8952], ["Be", 0.4005, 0.1153, 0.554], ["N", 0.234, 0.4687, 0.9163], ["N", 0.2787, 0.0741, 0.5096], ["N", 0.0186, 0.4959, 0.7768], ["La", 0.8786, 0.2978, 0.7917], ["O", 0.6614, 0.2685, 0.7797], ["O", 0.9428, 0.9721, 0.1296], ["La", 0.9726, 0.7974, 0.4835], ["La", 0.1363, 0.6558, 0.7705], ["Be", 0.1849, 0.3348, 0.9934], ["Be", 0.2451, 0.9011, 0.8764], ["O", 0.5016, 0.2985, 0.2326], ["O", 0.5227, 0.7375, 0.0468], ["O", 0.9798, 0.8009, 0.7853], ["La", 0.3856, 0.9164, 0.3795], ["O", 0.5057, 0.3944, 0.6201], ["La", 0.4024, 0.6226, 0.9233], ["La", 0.1685, 0.2306, 0.4805], ["O", 0.2852, 0.0101, 0.2077], ["O", 0.0721, 0.662, 0.9743], ["O", 0.7279, 0.6332, 0.8706], ["La", 0.8962, 0.5478, 0.9551], ["O", 0.7228, 0.0508, 0.4415], ["O", 0.6927, 0.5444, 0.2552], ["O", 0.9432, 0.12, 0.867], ["La", 0.167, 0.5547, 0.1035], ["Be", 0.1061, 0.4292, 0.8595], ["O", 0.8594, 0.7161, 0.0723], ["O", 0.864, 0.6166, 0.4691], ["O", 0.5026, 0.5373, 0.412], ["Be", 0.6141, 0.9027, 0.2286], ["O", 0.6839, 0.3075, 0.4263], ["O", 0.4439, 0.1357, 0.6825], ["La", 0.1528, 0.1509, 0.8416], ["O", 0.6478, 0.9915, 0.6874], ["Be", 0.5524, 0.0497, 0.0645], ["La", 0.6355, 0.1835, 0.6019], ["O", 0.9126, 0.8351, 0.2984], ["La", 0.4424, 0.6594, 0.5684], ["O", 0.008, 0.9926, 0.5697], ["O", 0.7746, 0.3912, 0.9376], ["La", 0.2034, 0.6144, 0.4148], ["La", 0.8137, 0.6711, 0.6953], ["O", 0.0564, 0.1409, 0.3291], ["N", 0.3029, 0.2504, 0.9535], ["La", 0.1938, 0.927, 0.5908], ["O", 0.2552, 0.4372, 0.5162], ["La", 0.0014, 0.3306, 0.2393], ["O", 0.3586, 0.7184, 0.3686], ["O", 0.1619, 0.2636, 0.6841], ["O", 0.8189, 0.838, 0.5977], ["O", 0.3424, 0.5941, 0.7304], ["O", 0.7979, 0.4594, 0.6573], ["La", 0.9847, 0.4778, 0.5635], ["La", 0.9972, 0.8444, 0.9743], ["La", 0.5076, 0.653, 0.2498], ["La", 0.6282, 0.4624, 0.7693], ["O", 0.8034, 0.9342, 0.9218], ["Be", 0.8021, 0.3094, 0.3632], ["La", 0.6269, 0.1468, 0.2907], ["O", 0.5229, 0.9914, 0.1815], ["N", 0.8037, 0.2503, 0.234], ["O", 0.3255, 0.6554, 0.1073], ["La", 0.3178, 0.3971, 0.6946], ["La", 0.8997, 0.124, 0.4635], ["O", 0.0674, 0.32, 0.9228], ["La", 0.8731, 0.6286, 0.2555], ["N", 0.6262, 0.1618, 0.0518]]}, "structure_after_r2scan": {"lattice_angstrom": [[11.859, 0.069, -0.13], [0.069, 11.677, 0.065], [-0.13, 0.065, 12.022]], "sites_fractional": [["O", 0.7274, 0.9275, 0.17], ["La", 0.7008, 0.3825, 0.1233], ["N", 0.4339, 0.8616, 0.5726], ["O", 0.181, 0.9407, 0.9702], ["La", 0.4669, 0.9424, 0.7456], ["La", 0.857, 0.9859, 0.7324], ["N", 0.9211, 0.3488, 0.4203], ["La", 0.5118, 0.1984, 0.8933], ["O", 0.4923, 0.1384, 0.4572], ["O", 0.3304, 0.8023, 0.8792], ["La", 0.3227, 0.2109, 0.1714], ["N", 0.0923, 0.6563, 0.5763], ["La", 0.6953, 0.5045, 0.4769], ["O", 0.1579, 0.844, 0.4044], ["O", 0.8964, 0.4726, 0.1323], ["Be", 0.3405, 0.3757, 0.9316], ["La", 0.4408, 0.3494, 0.4155], ["La", 0.0955, 0.9707, 0.2656], ["N", 0.5729, 0.822, 0.3256], ["La", 0.6472, 0.8725, 0.5128], ["O", 0.2698, 0.2935, 0.331], ["O", 0.4958, 0.99, 0.9618], ["La", 0.691, 0.7969, 0.994], ["Be", 0.8537, 0.9014, 0.202], ["N", 0.6338, 0.6534, 0.6112], ["O", 0.2547, 0.9823, 0.7676], ["O", 0.1704, 0.3464, 0.1212], ["O", 0.0711, 0.5664, 0.2824], ["O", 0.8407, 0.1737, 0.6463], ["La", 0.3652, 0.8764, 0.0707], ["La", 0.816, 0.1013, 0.035], ["O", 0.464, 0.4106, 0.8965], ["Be", 0.4035, 0.109, 0.5501], ["N", 0.2343, 0.4681, 0.9174], ["N", 0.279, 0.0754, 0.5019], ["N", 0.0159, 0.501, 0.7793], ["La", 0.8836, 0.3009, 0.7934], ["O", 0.6608, 0.2627, 0.7858], ["O", 0.941, 0.9733, 0.132], ["La", 0.9688, 0.7979, 0.4866], ["La", 0.1343, 0.6597, 0.7727], ["Be", 0.1843, 0.3336, 0.9923], ["Be", 0.2466, 0.9037, 0.8684], ["O", 0.4942, 0.2939, 0.2351], ["O", 0.5225, 0.7293, 0.0489], ["O", 0.982, 0.8054, 0.7875], ["La", 0.3866, 0.9167, 0.3764], ["O", 0.5146, 0.3891, 0.6196], ["La", 0.3987, 0.6175, 0.9254], ["La", 0.1695, 0.2333, 0.4805], ["O", 0.2767, 0.9995, 0.2071], ["O", 0.0703, 0.6665, 0.9784], ["O", 0.7252, 0.6396, 0.8701], ["La", 0.8947, 0.555, 0.9575], ["O", 0.7271, 0.0474, 0.4411], ["O", 0.6922, 0.5423, 0.2529], ["O", 0.9487, 0.1169, 0.8682], ["La", 0.1669, 0.5552, 0.1065], ["Be", 0.1064, 0.4309, 0.8594], ["O", 0.8546, 0.7227, 0.0743], ["O", 0.8635, 0.6187, 0.4708], ["O", 0.5073, 0.5333, 0.4114], ["Be", 0.6124, 0.9032, 0.2281], ["O", 0.6878, 0.3021, 0.4233], ["O", 0.4437, 0.1331, 0.6764], ["La", 0.1538, 0.1461, 0.8438], ["O", 0.6496, 0.9914, 0.6858], ["Be", 0.5549, 0.045, 0.0669], ["La", 0.6343, 0.1867, 0.6045], ["O", 0.9112, 0.8357, 0.3002], ["La", 0.4447, 0.6543, 0.566], ["O", 0.01, 0.9937, 0.5667], ["O", 0.7759, 0.3938, 0.9354], ["La", 0.2017, 0.6209, 0.4157], ["La", 0.8118, 0.6696, 0.6972], ["O", 0.0518, 0.1436, 0.3336], ["N", 0.3026, 0.2459, 0.9574], ["La", 0.1988, 0.9287, 0.5882], ["O", 0.2684, 0.4366, 0.5177], ["La", 0.001, 0.33, 0.2409], ["O", 0.3594, 0.7168, 0.3677], ["O", 0.1617, 0.2674, 0.6837], ["O", 0.8189, 0.8387, 0.6009], ["O", 0.3527, 0.591, 0.7318], ["O", 0.7963, 0.4564, 0.6613], ["La", 0.9866, 0.4781, 0.5668], ["La", 0.9968, 0.8525, 0.9737], ["La", 0.508, 0.6518, 0.251], ["La", 0.6279, 0.4599, 0.7736], ["O", 0.803, 0.938, 0.9203], ["Be", 0.8009, 0.3135, 0.3569], ["La", 0.6291, 0.1452, 0.2894], ["O", 0.5179, 0.9924, 0.1813], ["N", 0.803, 0.2524, 0.2322], ["O", 0.3214, 0.6619, 0.1102], ["La", 0.3227, 0.394, 0.6953], ["La", 0.8965, 0.1305, 0.4671], ["O", 0.0685, 0.3201, 0.9198], ["La", 0.8713, 0.6284, 0.2563], ["N", 0.6258, 0.1608, 0.0525]]}, "run_times": ["r²SCAN and HSE06 on the channel in our DFT code, 2 runs (3 to 12 atoms): 22 to 28 s each on 16 vCPUs (AMD EPYC, Intel Xeon).", "melt, quench and vibrations of the glass with PET-MAD, 6 runs (100 atoms): 1,671 to 2,107 s each on 4 vCPUs (AMD EPYC).", "r²SCAN relaxation of the glass in our DFT code, 6 runs (100 atoms): 109 to 633 s each on 16 vCPUs (AMD EPYC).", "levels of the glass in our DFT code, once with HSE06 and twice with dielectric-dependent PBE0, 6 runs (100 atoms): 277 to 577 s each on 16 vCPUs (AMD EPYC).", "melt and quench of the film with PET-MAD, 16 runs (123 atoms): 926 to 7,064 s each on 4 vCPUs (AMD EPYC, Intel Xeon).", "relaxation of the sheet on the film with PET-MAD and D3, 16 runs (159 atoms): 321 to 2,666 s each on 4 vCPUs (AMD EPYC, Intel Xeon).", "r²SCAN+rVV10 relaxation of the stack in our DFT code, 16 runs (159 atoms): 98 to 328 s each on 16 vCPUs (AMD EPYC, Intel Xeon)."]}